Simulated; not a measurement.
{"title": "Selective deposition: binding and first reactions of HfCl₄ [hafnium tetrachloride] on hydroxylated rutile SnO₂(110), with 4.7 terminal OH and 4.7 bridging OH per nm²", "notation": "A star marks what is bound to the surface.", "series": [{"series": "Selective deposition: HfCl₄ [hafnium tetrachloride] on each surface", "what_changes": "the surface"}, {"series": "Selective deposition: each precursor on hydroxylated rutile SnO₂(110), with 4.7 terminal OH and 4.7 bridging OH per nm²", "what_changes": "the precursor"}], "method": {"slab": "The slab was cut from the bulk crystal, with 4 trilayers, of which the lowest 2 are held. Water was split on it, at places that were sought with the learned potential PET-MAD and ranked in r²SCAN+rVV10. Its back has the same ending, which is held too. For this record DFT relaxed all but the 90 held atoms of the slab's 180 (Sn₄₈H₂₄O₁₀₈), in a periodic cell of 11.71 by 11.71 Å at 70° (1.29 nm²) that is 32.5 Å high.", "dft": "Plane-wave PAW DFT, with a cutoff of 540 eV (around which the plane waves fade out), the Γ point alone, Gaussian smearing of 0.01 eV and a dipole correction. Each gas is one molecule in a box, at the same cutoff. Structures were converged on r²SCAN+rVV10's own forces, to 0.03 eV/Å unless a doubt says otherwise, by our optimiser, in which a learned potential only chooses the next point. Each energy is then a single point with a search for lower electronic states, magnetic ones included. The values in HSE06-D3(BJ), optB88-vdW, rev-vdW-DF2 and ωB97M-V are such single points on r²SCAN+rVV10's structures, and not those methods' own minima or saddles. ωB97M-V was run only where r²SCAN+rVV10 gives the slab a gap of over 1.2 eV in all the states concerned.", "search_for_poses": "Poses of the whole molecule were proposed by the learned potential PET-MAD-S 1.6.0 and another learned potential, from 208 starts and by brief heating. DFT relaxed 6 of the lowest. The bound state is the lowest that stayed whole, of those and of the reactions' own starts, and a lower one may exist.", "search_for_reactions": "The sorts of reaction were chosen by rule, from the molecule's groups and the face's sites. Each was searched with the potential PET-MAD (PET-MAD-S 1.6, learned from r²SCAN without spin), with D3(BJ) added, from many docked starts at a few sites of each kind and from the lowest poses, by climbing from half-made bonds and by driving them. A second search with a learned potential proposed further paths. DFT followed the likeliest paths of the likeliest sorts, going by their tops and by how firmly their products are held. A product is its own path's, and a lower one may lie at another site. A saddle has a negative curvature in DFT, and was followed down on both sides. No barrier was searched for between the gas, the bound state and a path's own start. A lower path, or another reaction altogether, may exist.", "warnings": "The optimiser's points go through the program's interface for dynamics, which can warn of a trajectory's energy whenever the search jumps to an unrelated structure. A real change of electronic state at a given structure shows against its single point, and is then listed as a doubt.", "states": "All of these are r²SCAN+rVV10's, unless a key names another method. An atom's number is its place in the cell, and a bonded neighbour is any atom within about 1.3 times the sum of the covalent radii, which at a saddle can be a mere contact. Energies count from the surface before the step, with any arriving gas far away. An imaginary wavenumber is from DFT's curvature along a direction that the optimiser's model gave, so its size is a lower limit. A slab's gap and edges are those of the whole thin slab at its k-points, surface states and underside included, so they aren't the material's own. Where a molecule has no bound empty level, its LUMO is a state of its box. The dipole is the whole cell's, and is positive where its positive end is on top. Lists of vibrations hold the other atoms still, and so can give a smaller imaginary one. Positions are those of the molecule and the atoms that hold it, with the vacuum along +z."}, "known_errors": ["This method's transition states missed our check against measurements: r²SCAN+rVV10 put 18 of 19, mostly of small molecules on silicon and metals, lower against the gas than experiments do, and was off by 0.38 eV on average (76% of their mean size, or 3.7 decades in a rate at 250 °C), and rev-vdW-DF2 by 0.30 eV (59%). A second check judged r²SCAN+rVV10's mean errors by pass marks that we fixed beforehand. Its measurements are mostly of small molecules, and its desorptions mostly of weakly bound ones, near 200 K. The 55 free-energy barriers to desorption from metals were 22% off, mostly too high, which passes, but is no better than guessing one value for all (rev-vdW-DF2 was 30% off, mostly too low, and misses). Without Au and Ag r²SCAN+rVV10's error is 32%, which would miss. The 31 on bare oxides and graphite were 18% off, which passes (rev-vdW-DF2 was 29% off, and misses). The 20 prefactors of desorption were 1.5 decades off, mostly too high, which only just passes, but is no better than guessing one value for all. The 16 free-energy barriers to a first reaction on metals were 26% off, mostly too low, which misses (rev-vdW-DF2 was 26% off, mostly too low, and misses). The 14 free-energy barriers to a layer's decomposition on metals were 51% off, mostly too high, which misses, and is no better than guessing one value for all (rev-vdW-DF2 was 50% off, and misses). The worst was four times too high, in a perfect layer that left its fragments no free site, and 3 more layers gave no value. The 10 chances that a precursor reacts at a collision were 4.2 decades off, too high in 8, which misses, and is no better than guessing one value for all (rev-vdW-DF2 was 4.0 decades off, too high in 8, and misses). About half of those references are our estimates from the dose that saturates a face, whereas the calculation is for its best site. The 12 chances that H₂ or CH₄ reacts at a collision with a metal were 1.6 decades off, too high in 12, which passes (rev-vdW-DF2 was 1.0 decades off, too high in 10, and passes). The 43 full layers' densities were 27% off, which misses. On metals the outcome was right for 42 of 43 molecules that react on heating, and 18 of 27 that leave whole, which misses. Another 5 of its slowest cases hadn't ended. No rate was checked for a precursor of Mo, Ru or Hf, on a native oxide, or for any precursor on a layer.", "In r²SCAN+rVV10, 39 bound states moved by 0.02 eV on average (1% of the binding), and by 0.2 eV at most. The tops of 34 fastest reactions moved by 0.11 eV (11% of the barrier): four were lower by 0.1 to 0.5 eV, and three were higher, the worst by 0.8 and 1.2 eV. Once a slower reaction's top fell by 0.5 eV, which made it the fastest. Both searches share their potentials and their rules for sites, so they can miss the same path.", "Outside the rates, energies are electronic ones, extrapolated to no smearing, with no zero-point, thermal or entropy terms and no spin–orbit coupling. They hold for this slab and coverage, and the slab's size wasn't varied for this case.", "The face is one ideal slab, without steps, defects or impurities other than any that its description names, and it carries one such molecule in each cell.", "These are calculated steps on ideal slabs, and no forecast of whether or where a film grows, even where the methods agree. A rule that we built on such steps called 22 of 50 published cases of selective deposition rightly (44%), where always saying “no selectivity” gets 25."], "doubts": ["Binding on this face changes with the number of layers. On the bare slab, split water is bound about 0.1 eV (6%) more weakly than with five or six."], "binding": {"value": {"quantity": "adsorption energy, which is negative where it binds. With its sign turned it's the barrier to desorption, if none lies in the way of adsorption", "eV": {"r²SCAN+rVV10": -1.91, "HSE06-D3(BJ)": -2.13, "optB88-vdW": -1.66, "rev-vdW-DF2": -1.42, "ωB97M-V": -2.15}, "agreement": "The slab's 5 methods with dispersion agree on the sign, and span 0.73 eV, or 38% of r²SCAN+rVV10's value."}, "relaxed_poses_above_the_lowest_in_r²SCAN+rVV10_eV": "0.00, 0.11, 0.13, 0.50, 0.67, 0.69. These are the relaxations' own energies, before any search for a lower magnetic state.", "held_by": "2 bonds between its Hf and the face's O and 3 hydrogen bonds between its Cl and the face's H", "shortest_distances_Å": {"its Hf to the face's O": 2.2, "its Cl to the face's H": 2.04}, "its_most_stretched_bond": "Hf–Cl, by 9%", "states": {"the surface alone": {"bonded_neighbours_Å": {"O172": "H179 0.97, Sn142 2.02", "O174": "H175 0.97, Sn144 2.02"}, "bader_charges_e": {"O172": -1.24, "O174": -1.24}, "gap_eV": {"r²SCAN+rVV10": 2.29, "HSE06-D3(BJ)": 3.39}, "band_edges_from_the_vacuum_eV": {"r²SCAN+rVV10": {"highest_filled": -7.49, "lowest_empty": -5.2}, "HSE06-D3(BJ)": {"highest_filled": -8.39, "lowest_empty": -5.0}}, "dipole_e_Å": 0.0}, "the free molecule": {"bonded_neighbours_Å": {"Hf181": "Cl185 2.30, Cl182 2.30, Cl184 2.30, Cl183 2.30"}, "bader_charges_e": {"Hf181": 2.39}, "homo_lumo_gap_eV": {"r²SCAN+rVV10": 5.88, "HSE06-D3(BJ)": 6.82}}, "the bound molecule": {"bonded_neighbours_Å": {"O172": "H179 0.98, Sn142 2.06, Hf181 2.20", "O174": "H175 0.97, Sn144 2.07, Hf181 2.21", "Hf181": "O172 2.20, O174 2.21, Cl184 2.35, Cl185 2.36, Cl182 2.44, Cl183 2.51"}, "bader_charges_e": {"O172": -1.29, "O174": -1.29, "Hf181": 2.58, "sum over the atoms from the gas": -0.05}, "gap_eV": {"r²SCAN+rVV10": 1.61, "HSE06-D3(BJ)": 2.38}, "dipole_e_Å": -0.92}}, "vibrations": {"method": "r²SCAN+rVV10, harmonic, with imaginary wavenumbers written as negative", "moving_atoms": "H5Cl4HfO2", "zero_point_energy_less_the_reactants_eV": -0.03, "wavenumbers_per_cm": [3648, 3596, 3344, 3261, 3145, 1049, 1027, 932, 918, 858, 712, 560, 546, 538, 507, 478, 461, 352, 349, 341, 316, 285, 248, 223, 211, 174, 162, 139, 123, 108, 90, 86, 66, 53, 46, 39]}, "positions_Å": "Sn142 3.30 6.45 18.49; Sn144 5.92 8.27 18.52; O172 3.27 6.61 20.55; O174 5.72 8.26 20.58; H175 6.47 8.74 20.98; H179 2.50 6.12 20.90; Hf181 4.51 7.36 22.20; Cl182 5.75 5.26 22.14; Cl183 3.17 9.48 22.14; Cl184 6.08 8.36 23.64; Cl185 2.87 6.45 23.62"}, "reactions": [{"sort": "exchange of its Cl with the face's O–H", "equation": "O–H* + HfCl₄ → O–HfCl₃* + HCl", "reacting_bonds": {"where_the_path's_search_began": "at an OH bonded to one Sn, with that group's own hydrogen", "bonds_to_form": ["H175–Cl183", "Hf181–O174"], "bonds_to_break": ["O174–H175"], "bonds_free_to_break_or_stay": ["Hf181–Cl183"]}, "outcome": "One saddle was found on the path.", "values": [{"quantity": "barrier, from the bound molecule to the highest saddle", "eV": {"r²SCAN+rVV10": 0.88, "HSE06-D3(BJ)": 0.86, "optB88-vdW": 0.79, "rev-vdW-DF2": 0.74}, "agreement": "The slab's 4 methods with dispersion span 0.14 eV, or 16% of r²SCAN+rVV10's value."}, {"quantity": "energy of the highest saddle, from the reactants apart", "eV": {"r²SCAN+rVV10": -1.03, "HSE06-D3(BJ)": -1.27, "optB88-vdW": -0.88, "rev-vdW-DF2": -0.68}, "agreement": "The slab's 4 methods with dispersion agree on the sign, and span 0.59 eV, or 57% of r²SCAN+rVV10's value."}, {"quantity": "reaction energy with all the products on the surface, from the reactants apart", "eV": {"r²SCAN+rVV10": -1.18, "HSE06-D3(BJ)": -1.42, "optB88-vdW": -1.08, "rev-vdW-DF2": -0.86}, "agreement": "The slab's 4 methods with dispersion agree on the sign, and span 0.56 eV, or 47% of r²SCAN+rVV10's value."}, {"quantity": "reaction energy with the by-product in the gas, from the reactants apart", "eV": {"r²SCAN+rVV10": -0.77, "HSE06-D3(BJ)": -1.0, "optB88-vdW": -0.65, "rev-vdW-DF2": -0.49}, "agreement": "The slab's 4 methods with dispersion agree on the sign, and span 0.51 eV, or 66% of r²SCAN+rVV10's value."}, {"quantity": "desorption energy of the by-product, which includes the surface's relaxation afterwards, with no barrier searched for", "eV": {"r²SCAN+rVV10": 0.42, "HSE06-D3(BJ)": 0.41, "optB88-vdW": 0.43, "rev-vdW-DF2": 0.37}, "agreement": "The slab's 4 methods with dispersion agree on the sign, and span 0.06 eV, or 14% of r²SCAN+rVV10's value."}], "states": [{"state": "the path's start", "is": "a minimum", "energy_eV": -1.33, "lengths_Å": {"H175–Cl183": 2.19, "Hf181–O174": 2.17, "O174–H175": 0.98, "Hf181–Cl183": 2.45}, "bonded_neighbours_Å": {"O174": "H175 0.98, Sn144 2.04, Hf181 2.17", "H175": "O174 0.98", "Hf181": "O172 2.15, O174 2.17, Cl182 2.36, Cl183 2.45, Cl185 2.48, Cl184 2.50", "Cl183": "Hf181 2.45"}, "bader_charges_e": {"O174": -1.29, "H175": 0.62, "Hf181": 2.56, "Cl183": -0.67, "sum over the atoms from the gas": -0.07}, "gap_eV": {"r²SCAN+rVV10": 1.03, "HSE06-D3(BJ)": 1.8}, "dipole_e_Å": -1.0, "other_bonds_since_the_reactants": "O172–Hf181 formed"}, {"state": "the saddle", "is": "a saddle", "energy_eV": -1.03, "lengths_Å": {"H175–Cl183": 1.7, "Hf181–O174": 2.04, "O174–H175": 1.08, "Hf181–Cl183": 3.24}, "angles_deg": {"O174–H175–Cl183": 159, "Hf181–Cl183–H175": 47, "H175–O174–Hf181": 97, "Cl183–Hf181–O174": 57}, "imaginary_wavenumber_per_cm": 68, "bonded_neighbours_Å": {"O174": "H175 1.08, Sn144 2.03, Hf181 2.04", "H175": "O174 1.08", "Hf181": "O174 2.04, O172 2.15, Cl182 2.30, Cl185 2.41, Cl184 2.45", "Cl183": "none"}, "bader_charges_e": {"O174": -1.29, "H175": 0.58, "Hf181": 2.56, "Cl183": -0.7}, "gap_eV": {"r²SCAN+rVV10": 0.94, "HSE06-D3(BJ)": 1.73}, "dipole_e_Å": -0.85, "other_bonds_since_the_reactants": "O172–Hf181 formed"}, {"state": "the path's end", "is": "a minimum", "energy_eV": -1.18, "lengths_Å": {"H175–Cl183": 1.33, "Hf181–O174": 1.93, "O174–H175": 1.68, "Hf181–Cl183": 3.94}, "bonded_neighbours_Å": {"O174": "Hf181 1.93, Sn144 2.01", "H175": "Cl183 1.33", "Hf181": "O174 1.93, O172 2.13, Cl182 2.30, Cl185 2.43, Cl184 2.48", "Cl183": "H175 1.33"}, "bader_charges_e": {"O174": -1.26, "H175": 0.4, "Hf181": 2.54, "Cl183": -0.43}, "gap_eV": {"r²SCAN+rVV10": 1.95, "HSE06-D3(BJ)": 2.78}, "dipole_e_Å": -0.65, "other_bonds_since_the_reactants": "O172–Hf181 formed"}, {"state": "the surface after the step", "is": "a minimum", "lengths_Å": {"Hf181–O174": 1.89}, "bonded_neighbours_Å": {"O174": "Hf181 1.89, Sn144 1.98", "Hf181": "O174 1.89, O172 2.15, Cl182 2.32, Cl185 2.44, Cl184 2.49"}, "bader_charges_e": {"O174": -1.25, "Hf181": 2.53}, "gap_eV": {"r²SCAN+rVV10": 1.9, "HSE06-D3(BJ)": 2.73}, "band_edges_from_the_vacuum_eV": {"r²SCAN+rVV10": {"highest_filled": -7.91, "lowest_empty": -6.02}, "HSE06-D3(BJ)": {"highest_filled": -8.56, "lowest_empty": -5.83}}, "dipole_e_Å": -0.6, "other_bonds_since_the_reactants": "O172–Hf181 formed"}, {"state": "the leaving gas", "is": "a molecule of HCl", "lengths_Å": {"H175–Cl183": 1.28}, "bonded_neighbours_Å": {"H175": "Cl183 1.28", "Cl183": "H175 1.28"}, "bader_charges_e": {"H175": 0.29, "Cl183": -0.29}, "homo_lumo_gap_eV": {"r²SCAN+rVV10": 7.77, "HSE06-D3(BJ)": 8.29}}], "vibrations_at_its_top": {"method": "r²SCAN+rVV10, harmonic, with imaginary wavenumbers written as negative", "moving_atoms": "H4Cl4HfO2", "zero_point_energy_less_the_reactants_eV": -0.08, "wavenumbers_per_cm": [3607, 3187, 3146, 1936, 1197, 1087, 990, 963, 841, 621, 601, 558, 541, 514, 482, 391, 368, 314, 288, 231, 202, 165, 162, 153, 133, 114, 100, 97, 66, 57, 42, 37, -57]}, "positions_Å": {"the saddle": "Sn144 5.91 8.26 18.47; O172 3.39 6.58 20.57; O174 5.63 8.17 20.49; H175 6.52 8.28 21.08; Hf181 4.33 7.85 22.03; Cl182 4.86 6.26 23.61; Cl183 7.49 8.38 22.48; Cl184 1.96 8.10 22.55; Cl185 4.48 10.18 22.62", "the surface after the step": "Sn144 5.91 8.27 18.52; O172 3.37 6.57 20.56; O174 5.67 8.21 20.49; Hf181 4.43 7.90 21.88; Cl182 5.44 6.49 23.41; Cl184 2.05 8.28 22.54; Cl185 4.80 10.19 22.63"}}], "rates": {"about": "Rates are by transition-state theory, from each named method's energies on r²SCAN+rVV10's structures, with a value for each temperature. The spread is the range of the methods' logarithms. rev-vdW-DF2 and optB88-vdW are close kin, so their agreement shows little. Gases are ideal, with their translation, rigid rotation, symmetry number and spin. Calculated vibrations are r²SCAN+rVV10's harmonic ones, of the whole molecule and of the surface's light atoms that it engages. A small imaginary one counts as real, and any under 50 cm⁻¹ is raised to that. Every site is taken to cover 0.2 nm², to match the calculated one, to ignore its neighbours and to trap each molecule that strikes it while it's empty. Desorption follows from that by detailed balance. “At once” marks a constant over kT/h, about 10¹³ s⁻¹, where this theory fails and no spread is given. A reaction's rate is how fast an unreacted site is converted for good, if that were its only reaction. A product can fall back until its by-product leaves, or until a further step uses it up, which is assumed to take a second. Only the time that a site spends unreacted is counted, so a rate can exceed that step's. The rate includes the wait for a molecule, so it can't exceed the collisions, and methods that all reach that limit may still differ on the barrier. Tunnelling, other conformers and a weakly bound molecule's free gliding are left out, so the spread isn't the whole error. These are single steps on an ideal face, and not rates of growth.", "celsius": [150, 250, 350, 450], "gas_pressure_Pa": 10, "log10_collisions_with_a_site_per_second": [4.2, 4.1, 4.1, 4.0], "the_whole_molecule": {"vibrations": "calculated", "entropy_of_adsorption_J_per_mol_K_at_250_C_and_1_bar": -170, "desorption": {"log10_prefactor_per_second_at_250_C": 16.8, "arrhenius_activation_energy_eV_at_250_C": {"r²SCAN+rVV10": 1.82, "rev-vdW-DF2": 1.33, "optB88-vdW": 1.57, "HSE06-D3(BJ)": 2.04, "ωB97M-V": 2.06}, "log10_rate_constant_per_second": {"r²SCAN+rVV10": [-4.9, -0.7, 2.0, 4.0], "rev-vdW-DF2": [0.9, 3.9, 6.0, 7.4], "optB88-vdW": [-2.0, 1.6, 4.0, 5.7], "HSE06-D3(BJ)": [-7.5, -2.9, 0.3, 2.5], "ωB97M-V": [-7.8, -3.1, 0.1, 2.3], "spread": [8.7, 7.0, 5.9, 5.1]}}, "log10_share_of_sites_taken_if_it_did_not_react": {"r²SCAN+rVV10": [0.0, 0.0, 0.0, -0.3], "rev-vdW-DF2": [0.0, -0.2, -1.9, -3.4], "optB88-vdW": [0.0, 0.0, -0.3, -1.7], "HSE06-D3(BJ)": [0.0, 0.0, 0.0, 0.0], "ωB97M-V": [0.0, 0.0, 0.0, 0.0], "spread": [0.0, 0.2, 1.9, 3.4]}}, "reactions": [{"equation": "O–H* + HfCl₄ → O–HfCl₃* + HCl", "vibrations": "calculated", "over_its_transition_state_from_the_bound_molecule": {"log10_prefactor_per_second_at_250_C": 11.9, "arrhenius_activation_energy_eV_at_250_C": {"r²SCAN+rVV10": 0.81, "rev-vdW-DF2": 0.67, "optB88-vdW": 0.71, "HSE06-D3(BJ)": 0.79}, "log10_rate_constant_per_second": {"r²SCAN+rVV10": [2.3, 4.1, 5.4, 6.3], "rev-vdW-DF2": [4.0, 5.5, 6.5, 7.3], "optB88-vdW": [3.4, 5.1, 6.2, 6.9], "HSE06-D3(BJ)": [2.5, 4.3, 5.6, 6.4], "spread": [1.7, 1.4, 1.1, 1.0]}}, "log10_reverse_rate_constant_per_second": {"r²SCAN+rVV10": [9.9, 10.2, 10.5, 10.7], "rev-vdW-DF2": [9.6, 10.0, 10.3, 10.5], "optB88-vdW": [9.3, 9.8, 10.1, 10.4], "HSE06-D3(BJ)": [9.9, 10.3, 10.6, 10.7], "spread": [0.6, 0.5, 0.5, 0.3]}, "desorption_of_its_by_product": {"log10_prefactor_per_second_at_250_C": 15.5, "arrhenius_activation_energy_eV_at_250_C": {"r²SCAN+rVV10": 0.35, "rev-vdW-DF2": 0.3, "optB88-vdW": 0.36, "HSE06-D3(BJ)": 0.35}, "log10_rate_constant_per_second": {"r²SCAN+rVV10": [11.3, 12.1, 12.6, 13.0], "rev-vdW-DF2": [11.9, 12.6, 13.1, "at once"], "optB88-vdW": [11.2, 12.0, 12.6, 12.9], "HSE06-D3(BJ)": [11.3, 12.2, 12.7, 13.1], "spread": [0.7, 0.6, 0.5, null]}}, "log10_chance_that_a_colliding_molecule_reacts_before_it_leaves": {"r²SCAN+rVV10": [0.0, 0.0, 0.0, 0.0], "rev-vdW-DF2": [0.0, 0.0, -0.1, -0.4], "optB88-vdW": [0.0, 0.0, 0.0, 0.0], "HSE06-D3(BJ)": [0.0, 0.0, 0.0, 0.0], "spread": [0.0, 0.0, 0.1, 0.4]}, "log10_rate_per_site_per_second": {"r²SCAN+rVV10": [2.3, 3.8, 4.1, 4.0], "rev-vdW-DF2": [3.8, 4.1, 4.0, 3.7], "optB88-vdW": [3.4, 4.1, 4.1, 4.0], "HSE06-D3(BJ)": [2.5, 3.9, 4.1, 4.0], "spread": [1.5, 0.3, 0.1, 0.3]}}]}, "run_times": ["placing of the adsorbate's starts, by geometry alone: 3 s on 4 vCPUs (AMD EPYC).", "relaxations with a learned potential, and not DFT, 2 runs (185 atoms): 2 to 26 s each on one shared H100.", "anneals by molecular dynamics, and relaxations with a learned potential, and not DFT, 2 runs (183 to 185 atoms): 43 to 79 s each on one shared H100.", "search for poses with the learned potential PET-MAD-S 1.6.0 and D3 (185 atoms): 1,894 s on 16 vCPUs (AMD EPYC).", "r²SCAN+rVV10 relaxation, with the learned potential PET-MAD choosing the steps, 11 runs (180 to 185 atoms): 73 to 264 s each on 16 vCPUs (AMD EPYC, Intel Xeon).", "r²SCAN+rVV10 single point, with a search for lower electronic states, 9 runs (180 to 185 atoms): 88 to 182 s each on 16 vCPUs (AMD EPYC, Intel Xeon).", "r²SCAN+rVV10 relaxation of a molecule in the DFT code, with the learned potential PET-MAD choosing the steps, 2 runs (2 to 5 atoms): 19 to 20 s each on 8 vCPUs (AMD EPYC).", "r²SCAN+rVV10 single point of a molecule in the DFT code, with a search for lower electronic states, 2 runs (2 to 5 atoms): 22 to 35 s each on 8 vCPUs (AMD EPYC).", "search for the step's paths with the learned potential PET-MAD and D3(BJ) (185 atoms): 6,471 s on 16 vCPUs (AMD EPYC).", "first guesses at the step's saddles with the learned potential PET-MAD and D3(BJ) (185 atoms): 786 s on 16 vCPUs (AMD EPYC).", "searches for saddles and their ends with a learned potential, and not DFT, 3 runs (185 atoms): 45 to 318 s each on one shared H100.", "turning groups about their bonds, with no energies: 3 s on 4 vCPUs (AMD EPYC).", "checks of the proposed structures with the learned potential PET-MAD and D3(BJ) (185 atoms): 1,133 s on 8 vCPUs (AMD EPYC).", "r²SCAN+rVV10 search for saddles and their ends in the DFT code, with the learned potential PET-MAD choosing the steps (185 atoms): 1,143 s on 32 vCPUs (AMD EPYC).", "rev-vdW-DF2 single point of a molecule in the DFT code, with a search for lower electronic states, 2 runs (2 to 5 atoms): 25 to 34 s each on 8 vCPUs (AMD EPYC, Intel Xeon).", "optB88-vdW single point of a molecule in the DFT code, with a search for lower electronic states, 2 runs (2 to 5 atoms): 25 to 33 s each on 8 vCPUs (AMD EPYC, Intel Xeon).", "HSE06-D3(BJ) single point of a molecule in the DFT code, with a search for lower electronic states, 2 runs (2 to 5 atoms): 31 to 32 s each on 8 vCPUs (AMD EPYC, Intel Xeon).", "rev-vdW-DF2 single point, with a search for lower electronic states, 2 runs (180 to 185 atoms): 90 to 183 s each on 16 vCPUs (AMD EPYC, Intel Xeon).", "optB88-vdW single point, with a search for lower electronic states, 2 runs (180 to 185 atoms): 108 to 174 s each on 16 vCPUs (Intel Xeon).", "HSE06-D3(BJ) single point, with a search for lower electronic states, 2 runs (180 to 185 atoms): 565 to 2,189 s each on 16 vCPUs (Intel Xeon).", "rev-vdW-DF2 single points on 4 structures in the DFT code, with a search for lower electronic states (185 atoms): 348 s on 16 vCPUs (AMD EPYC).", "optB88-vdW single points on 4 structures in the DFT code, with a search for lower electronic states (185 atoms): 318 s on 16 vCPUs (AMD EPYC).", "HSE06-D3(BJ) single points on 4 structures in the DFT code, with a search for lower electronic states (185 atoms): 5,731 s on 16 vCPUs (Intel Xeon).", "r²SCAN+rVV10 force constants by finite differences in the DFT code, 6 runs (180 to 185 atoms): 532 to 4,617 s each on 16 vCPUs (AMD EPYC, Intel Xeon).", "r²SCAN+rVV10 force constants by finite differences in the DFT code, 2 runs (2 to 5 atoms): 52 to 127 s each on 8 vCPUs (AMD EPYC, Intel Xeon).", "ωB97M-V single point, with a search for lower electronic states, 2 runs (180 to 185 atoms): 1,305 to 1,484 s each on 16 vCPUs (AMD EPYC).", "ωB97M-V single point of a molecule in the DFT code, with a search for lower electronic states (5 atoms): 54 s on 8 vCPUs (AMD EPYC)."]}